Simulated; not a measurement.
{"formula": "Ca4PtAu", "space_group": "C2/c", "property": "Bader charges", "method": {"name": "r²SCAN, with Bader's analysis of the density", "program": "our DFT code", "known_error": "In our tests on over 100 crystals, our DFT code's and VASP's mean charges of an element differed by 0.01 e in the median, and by about 0.3 e at most, in perchlorates, where our DFT code's match a calculation with all the electrons."}, "notes": ["A Bader charge is not an oxidation state: in a salt it's usually smaller, and in an alloy it also counts how the atoms share the space.", "Our own script averages the atoms' charges, and gives any maximum of the density on a bond between two like atoms of a non-metal or metalloid to those atoms.", "Electrons between the atoms, as in an electride, count as an atom's unless the density has a maximum there.", "The values leave out spin–orbit coupling."], "structure": {"cell": {"a": 9.357, "b": 13.483, "c": 6.689, "beta": 124.38}, "sites": [["Ca", "8f", 0.1214, 0.1754, 0.0903], ["Ca", "8f", 0.2026, 0.4415, 0.2667], ["Pt", "4e", 0, 0.0043, 0.25], ["Au", "4e", 0, 0.6357, 0.25]], "relaxed_in": "r²SCAN", "starting_structure": "a calculated one from the Alexandria database"}, "values": {"mean_charges_e": {"Ca": 1.23, "Pt": -2.31, "Au": -2.61}, "mean_basin_volumes_Å3": {"Ca": 18.5, "Pt": 43.2, "Au": 56.7}}, "ground_state": {"method": "r²SCAN", "program": "our DFT code", "energy_above_hull_meV_per_atom": 32, "magnetic_order": "none"}, "run_times": {"this_property": ["Our DFT code, r²SCAN single point with Bader charges (12 atoms, 288 k-points): 19 s on 16 vCPUs (AMD EPYC)."]}}